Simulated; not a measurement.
{"formula": "Eu2YTaO6", "space_group": "P2_1/c", "property": "band gap", "method": {"name": "HSE06, without phonons or spin–orbit coupling, but for the values that name the coupling", "program": "our DFT code", "known_error": "In our tests on three rock-salt chalcogenides of divalent europium, HSE06's gap was 1 to 1.5 eV narrower than the measured one, and we have no test on its other compounds."}, "notes": ["With divalent europium this gap depends on the code: VASP's is usually about 0.3 eV narrower than our DFT code's.", "That is with the moments along c, and is only an estimate, since a magnet's band edges may be other states in the two methods.", "Coordinates of k are in the reciprocal axes of the conventional cell.", "The remaining notes are on the crystal's structure and ground state.", "r²SCAN can make the volume of a compound of divalent Eu 5% too small.", "r²SCAN puts europium's filled 4f states too high, so the real gap may be much wider than r²SCAN's.", "r²SCAN can choose the wrong magnetic order, or give one to a crystal that really has none."], "caution": "The crystal's structure or ground state is in some doubt; see the notes after the results.", "values": {"band_gap_eV": 2.09, "gap_type": "indirect, but nearly direct", "valence_top_at": "zone-boundary point k = (0, 0.5, 0.5)", "conduction_bottom_at": "Γ", "least_direct_gap_eV": 2.12, "least_direct_gap_at": "Γ", "band_gap_with_spin_orbit_eV": 1.82}, "structure": {"cell": {"a": 5.759, "b": 5.888, "c": 10.001, "beta": 124.89}, "sites": [["Eu", "4e", 0.2625, 0.0464, 0.7497], ["Y", "2a", 0, 0, 0], ["Ta", "2d", 0.5, 0, 0.5], ["O", "4e", 0.1729, 0.029, 0.2658], ["O", "4e", 0.2702, 0.6947, 0.0472], ["O", "4e", 0.3613, 0.2235, 0.0522]], "relaxed_in": "r²SCAN", "starting_structure": "a guess, made by putting other elements into another crystal's structure, and relaxing or resizing it with learned potentials"}, "ground_state": {"method": "r²SCAN", "program": "our DFT code", "energy_above_hull_meV_per_atom": 0, "band_gap_eV": 0.59, "band_gap_with_spin_orbit_eV": 0.32, "magnetic_order": "antiferromagnetic"}, "notes_on_the_results": {"notes": ["The gap with spin–orbit coupling is HSE06's, less the 0.27 eV that the coupling takes from the gap in r²SCAN on this structure.", "The remaining notes are on the crystal's structure and ground state.", "Learned potentials relaxed some other structures of this formula and put them higher, and DFT didn't calculate them, so one may still be lower.", "Going by its formulas, the lowest mixture of competing phases holds more trivalent Eu than the crystal does. r²SCAN binds that ion too weakly, and so puts the crystal too low against that mixture."]}, "run_times": {"this_property": ["Our DFT code, HSE06 single point with band energies (20 atoms, 24 k-points, bands at 4 k-points, spin-polarised): 85 s on 16 vCPUs (Intel Xeon)."]}}